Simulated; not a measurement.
{"formula": "C10H18Cl4CuN4", "space_group": "P-1", "property": "magnetic ground state among collinear orders", "method": {"name": "r²SCAN+rVV10", "program": "dft", "known_error": "On insulators without a U in our tests, it told rightly whether a magnet has a net moment or is an antiferromagnet in 124 of 135, missed measured ordered moments by 0.4 μB on average, and gave an order to 9 of 22 that really have none. Its competing phases and elements may have used any of our builds. Put on one zero, their energies agreed within 0.13 meV per atom in nine of ten, but about one magnetic run in fifty ended in another state."}, "notes": ["The moments are spins alone, and a site's is that within a sphere whose radius is about 0.4 of its atom's shortest bond.", "A label such as Cl1 counts that element's sites, in the structure's order.", "r²SCAN binds monovalent Cu in halides too weakly against divalent Cu and the metal, by 0.3 to 0.5 eV for each Cu atom in our tests against measurement. So it makes the real CuCl, CuBr and CuI unstable, and halides with less Cu too stable.", "Without a U, the gap in r²SCAN+rVV10 of a compound with moments on an open d shell can be several times too narrow."], "caution": "Some of these results are doubtful; see the notes after them.", "structure": {"cell": {"a": 7.776, "b": 8.969, "c": 11.922, "alpha": 81.18, "beta": 85.05, "gamma": 72.75}, "sites": [["N", "2i", 0.0408, 0.3737, 0.4014], ["N", "2i", 0.1316, 0.7001, 0.4656], ["N", "2i", 0.2237, 0.9353, 0.0347], ["N", "2i", 0.2972, 0.1241, 0.9286], ["H", "2i", -0.0214, 0.2818, 0.051], ["H", "2i", 0.0404, 0.9632, 0.8075], ["H", "2i", 0.0713, 0.7909, 0.747], ["H", "2i", 0.1568, 0.3775, 0.3538], ["H", "2i", 0.1393, 0.0599, 0.2633], ["H", "2i", 0.1368, 0.9655, 0.5675], ["H", "2i", 0.1632, 0.4849, 0.7129], ["H", "2i", 0.1725, 0.1938, 0.6554], ["H", "2i", 0.1793, 0.7467, 0.3899], ["H", "2i", 0.1728, 0.2784, 0.1161], ["H", "2i", 0.1715, 0.8712, 0.0999], ["H", "2i", 0.2842, 0.005, 0.4524], ["H", "2i", 0.3136, 0.2347, 0.5389], ["H", "2i", 0.3105, 0.2344, 0.9011], ["H", "2i", 0.3641, 0.9427, 0.5915], ["H", "2i", 0.386, 0.5822, 0.541], ["H", "2i", 0.3656, 0.7457, 0.94], ["H", "2i", 0.4617, 0.991, 0.803], ["Cu", "2i", 0.411, 0.5613, 0.2064], ["C", "2i", 0.0409, 0.2863, 0.5029], ["C", "2i", 0.0274, 0.1218, 0.2084], ["C", "2i", 0.093, 0.203, 0.0984], ["C", "2i", 0.133, 0.5573, 0.6323], ["C", "2i", 0.2009, 0.1863, 0.5647], ["C", "2i", 0.2029, 0.0903, 0.0232], ["C", "2i", 0.2422, 0.6043, 0.548], ["C", "2i", 0.2492, 0.0146, 0.5423], ["C", "2i", 0.3322, 0.8696, 0.9469], ["C", "2i", 0.3786, 0.9895, 0.8797], ["Cl", "2i", 0.1102, 0.6566, 0.1899], ["Cl", "2i", 0.3333, 0.4756, 0.8991], ["Cl", "2i", 0.4223, 0.3111, 0.277], ["Cl", "2i", 0.4412, 0.7591, 0.2932]], "relaxed_in": "r²SCAN+rVV10", "starting_structure": "a measured one from the Crystallography Open Database"}, "values": {"magnetic_order": "ferromagnetic", "kind_of_order_is_decided_in_this_method": false, "net_moment_μB_per_formula_unit": 1.0, "magnetisation_T": 0.03, "site_moments_μB": {"Cu": 0.58, "Cl1": 0.07, "Cl2": 0.08, "Cl3": 0.07, "Cl4": 0.08}, "list_of_orders": [{"order": "spins opposed in none of the Cu–Cu pairs at 5.19 Å, all at 7.11 Å, none at 7.78 Å and all at 8.97 Å", "energy_meV_per_magnetic_atom": 0.0}, {"order": "spins opposed in none of the Cu–Cu pairs at 5.19 Å, none at 7.11 Å, none at 7.78 Å and all at 8.97 Å", "energy_meV_per_magnetic_atom": 0.0}, {"order": "spins opposed in none of the Cu–Cu pairs at 5.19 Å, all at 7.11 Å, none at 7.78 Å and none at 8.97 Å", "energy_meV_per_magnetic_atom": 0.0}, {"order": "parallel spins", "energy_meV_per_magnetic_atom": 0}, {"order": "spins opposed in all of the Cu–Cu pairs at 5.19 Å, none at 7.11 Å, none at 7.78 Å and all at 8.97 Å", "energy_meV_per_magnetic_atom": 0.2}]}, "ground_state": {"method": "r²SCAN+rVV10", "program": "dft", "energy_above_hull_meV_per_atom": 182}, "notes_on_the_results": {"notes": ["By their coarse meshes of k-points, the list's energies can be several meV off.", "The lowest orders that were compared lie within 1 meV per magnetic atom of each other, so in this method the crystal would order only below about 10 K, if at all, unless other pairs of spins couple more strongly.", "The magnetic order is undecided, since the lowest states are too close to rank with confidence. One of them has opposed spins and no net moment, and the values are for another.", "This is the lowest state found from 17 collinear starts. The list's distances and energies, per Cu, are from rougher runs with fewer k-points, on the structure relaxed from parallel spins. The list leaves out further states, from 0.0 up."]}}